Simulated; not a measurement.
{"formula": "Cs3FeS3", "space_group": "Cmce", "property": "shifts of the vibrations at Γ with pressure", "method": {"name": "harmonic modes at Γ, from force constants by displacements in r²SCAN+rVV10, in cells with 2% less and more volume, with the shape and atoms relaxed, in the same magnetic order", "program": "The DFT code, with our own scripts for the modes and their slopes", "known_error": "We haven't tested a magnet's slopes against measurement, but in 14 insulators without moments, half of 62 measured slopes, all under 10 cm⁻¹ per GPa, were met within 0.4."}, "notes": ["A Grüneisen parameter is −d ln ν/d ln V, and a slope is that times the frequency over the bulk modulus, both at zero pressure and 0 K.", "A line whose frequency is imaginary or zero is given no shift.", "Under 50 cm⁻¹ neither a Grüneisen parameter nor a slope counts as a value, since a small error in the forces can change them much.", "In our tests, two codes' Grüneisen parameters differed by up to 0.15 for lines above 170 cm⁻¹, and mostly by up to 0.4 for those from 90 to 150, and none under 90 was compared. For a line near 90 cm⁻¹ that pressure softens fast, they were −5.9 and −4.4.", "Polar modes are taken at their transverse frequencies.", "A negative frequency is an imaginary one.", "The remaining notes are on the crystal's structure and ground state.", "Without a U, the gap in r²SCAN+rVV10 of a compound with moments on an open d shell can be several times too narrow.", "r²SCAN+rVV10 can choose the wrong magnetic order, or give one to a crystal that really has none."], "caution": "Some of these results are doubtful; see the notes after them.", "values": {"highest_mode_slope_cm-1_per_GPa": 10.1, "highest_mode_gruneisen_parameter": 0.58, "least_gruneisen_parameter_of_modes_from_50_cm-1": 0.1, "modes": [{"frequency_cm-1": -10, "symmetry": "B2g", "allowed_in": "Raman", "gruneisen_parameter": null, "slope_cm-1_per_GPa": null, "kinetic_energy_and_motion": "Cs 75%, S 22%"}, {"frequency_cm-1": 16, "symmetry": "Au", "allowed_in": "neither Raman nor infrared", "gruneisen_parameter": null, "slope_cm-1_per_GPa": null, "kinetic_energy_and_motion": "Cs 73%, S 18%"}, {"frequency_cm-1": 23, "symmetry": "B1g", "allowed_in": "Raman", "gruneisen_parameter": null, "slope_cm-1_per_GPa": null, "kinetic_energy_and_motion": "Cs 82%, S 15%"}, {"frequency_cm-1": 29, "symmetry": "B1u", "allowed_in": "infrared", "gruneisen_parameter": null, "slope_cm-1_per_GPa": null, "kinetic_energy_and_motion": "Cs 67%, S 21%"}, {"frequency_cm-1": 33, "symmetry": "B1g", "allowed_in": "Raman", "gruneisen_parameter": null, "slope_cm-1_per_GPa": null, "kinetic_energy_and_motion": "Cs 93%"}, {"frequency_cm-1": 34, "symmetry": "B1u", "allowed_in": "infrared", "gruneisen_parameter": null, "slope_cm-1_per_GPa": null, "kinetic_energy_and_motion": "Cs 92%"}, {"frequency_cm-1": 36, "symmetry": "B2u", "allowed_in": "infrared", "gruneisen_parameter": null, "slope_cm-1_per_GPa": null, "kinetic_energy_and_motion": "Cs 90%"}, {"frequency_cm-1": 40, "symmetry": "Ag", "allowed_in": "Raman", "gruneisen_parameter": null, "slope_cm-1_per_GPa": null, "kinetic_energy_and_motion": "Cs 80%, S 20%"}, {"frequency_cm-1": 41, "symmetry": "B2g", "allowed_in": "Raman", "gruneisen_parameter": null, "slope_cm-1_per_GPa": null, "kinetic_energy_and_motion": "Cs 98%"}, {"frequency_cm-1": 44, "symmetry": "Ag", "allowed_in": "Raman", "gruneisen_parameter": null, "slope_cm-1_per_GPa": null, "kinetic_energy_and_motion": "Cs 97%"}, {"frequency_cm-1": 47, "symmetry": "B3g", "allowed_in": "Raman", "gruneisen_parameter": null, "slope_cm-1_per_GPa": null, "kinetic_energy_and_motion": "Cs 96%"}, {"frequency_cm-1": 50, "symmetry": "B2g", "allowed_in": "Raman", "gruneisen_parameter": null, "slope_cm-1_per_GPa": null, "kinetic_energy_and_motion": "Cs 70%, S 23%"}, {"frequency_cm-1": 51, "symmetry": "Au", "allowed_in": "neither Raman nor infrared", "gruneisen_parameter": 0.7, "slope_cm-1_per_GPa": 1.6, "kinetic_energy_and_motion": "Cs 88%"}, {"frequency_cm-1": 51, "symmetry": "B2u", "allowed_in": "infrared", "gruneisen_parameter": 1.5, "slope_cm-1_per_GPa": 3.7, "kinetic_energy_and_motion": "Cs 83%"}, {"frequency_cm-1": 51, "symmetry": "B3u", "allowed_in": "infrared", "gruneisen_parameter": 1.5, "slope_cm-1_per_GPa": 3.7, "kinetic_energy_and_motion": "Cs 95%"}, {"frequency_cm-1": 53, "symmetry": "B1u", "allowed_in": "infrared", "gruneisen_parameter": 1.7, "slope_cm-1_per_GPa": 4.4, "kinetic_energy_and_motion": "Cs 95%"}, {"frequency_cm-1": 53, "symmetry": "B1g", "allowed_in": "Raman", "gruneisen_parameter": 0.8, "slope_cm-1_per_GPa": 2.2, "kinetic_energy_and_motion": "Cs 91%"}, {"frequency_cm-1": 55, "symmetry": "B3g", "allowed_in": "Raman", "gruneisen_parameter": 1.9, "slope_cm-1_per_GPa": 5.0, "kinetic_energy_and_motion": "Cs 97%"}, {"frequency_cm-1": 57, "symmetry": "B3u", "allowed_in": "infrared", "gruneisen_parameter": 2.3, "slope_cm-1_per_GPa": 6.5, "kinetic_energy_and_motion": "Cs 93%"}, {"frequency_cm-1": 59, "symmetry": "B2u", "allowed_in": "infrared", "gruneisen_parameter": 1.7, "slope_cm-1_per_GPa": 4.9, "kinetic_energy_and_motion": "Cs 98%"}, {"frequency_cm-1": 61, "symmetry": "Ag", "allowed_in": "Raman", "gruneisen_parameter": 1.8, "slope_cm-1_per_GPa": 5.3, "kinetic_energy_and_motion": "Cs 95%"}, {"frequency_cm-1": 62, "symmetry": "B2g", "allowed_in": "Raman", "gruneisen_parameter": 1.6, "slope_cm-1_per_GPa": 4.7, "kinetic_energy_and_motion": "Cs 98%"}, {"frequency_cm-1": 63, "symmetry": "Au", "allowed_in": "neither Raman nor infrared", "gruneisen_parameter": 1.7, "slope_cm-1_per_GPa": 5.2, "kinetic_energy_and_motion": "Cs 97%"}, {"frequency_cm-1": 66, "symmetry": "B1g", "allowed_in": "Raman", "gruneisen_parameter": 1.5, "slope_cm-1_per_GPa": 4.7, "kinetic_energy_and_motion": "Cs 92%"}, {"frequency_cm-1": 67, "symmetry": "Au", "allowed_in": "neither Raman nor infrared", "gruneisen_parameter": 2.0, "slope_cm-1_per_GPa": 6.3, "kinetic_energy_and_motion": "Cs 99%"}, {"frequency_cm-1": 67, "symmetry": "B3g", "allowed_in": "Raman", "gruneisen_parameter": 2.2, "slope_cm-1_per_GPa": 7.3, "kinetic_energy_and_motion": "Cs 99%"}, {"frequency_cm-1": 68, "symmetry": "Ag", "allowed_in": "Raman", "gruneisen_parameter": 1.7, "slope_cm-1_per_GPa": 5.6, "kinetic_energy_and_motion": "Cs 98%"}, {"frequency_cm-1": 69, "symmetry": "B2u", "allowed_in": "infrared", "gruneisen_parameter": 1.9, "slope_cm-1_per_GPa": 6.2, "kinetic_energy_and_motion": "Cs 99%"}, {"frequency_cm-1": 71, "symmetry": "Ag", "allowed_in": "Raman", "gruneisen_parameter": 1.6, "slope_cm-1_per_GPa": 5.5, "kinetic_energy_and_motion": "Cs 99%"}, {"frequency_cm-1": 71, "symmetry": "B3u", "allowed_in": "infrared", "gruneisen_parameter": 1.3, "slope_cm-1_per_GPa": 4.3, "kinetic_energy_and_motion": "Cs 92%"}, {"frequency_cm-1": 71, "symmetry": "B1u", "allowed_in": "infrared", "gruneisen_parameter": 2.2, "slope_cm-1_per_GPa": 7.7, "kinetic_energy_and_motion": "Cs 81%"}, {"frequency_cm-1": 74, "symmetry": "B3g", "allowed_in": "Raman", "gruneisen_parameter": 1.3, "slope_cm-1_per_GPa": 4.8, "kinetic_energy_and_motion": "Cs 98%"}, {"frequency_cm-1": 81, "symmetry": "B3g", "allowed_in": "Raman", "gruneisen_parameter": 2.1, "slope_cm-1_per_GPa": 8.3, "kinetic_energy_and_motion": "Cs 97%"}, {"frequency_cm-1": 87, "symmetry": "B1g", "allowed_in": "Raman", "gruneisen_parameter": 1.6, "slope_cm-1_per_GPa": 6.8, "kinetic_energy_and_motion": "S 66%, Fe 18%, Cs 16%; turns Fe₂S₆ groups"}, {"frequency_cm-1": 88, "symmetry": "B2g", "allowed_in": "Raman", "gruneisen_parameter": 2.0, "slope_cm-1_per_GPa": 8.6, "kinetic_energy_and_motion": "S 53%, Cs 37%; turns Fe₂S₆ groups"}, {"frequency_cm-1": 91, "symmetry": "B3u", "allowed_in": "infrared", "gruneisen_parameter": 1.7, "slope_cm-1_per_GPa": 7.5, "kinetic_energy_and_motion": "S 38%, Cs 36%, Fe 26%; shifts Fe₂S₆ groups"}, {"frequency_cm-1": 94, "symmetry": "Au", "allowed_in": "neither Raman nor infrared", "gruneisen_parameter": 1.5, "slope_cm-1_per_GPa": 6.8, "kinetic_energy_and_motion": "S 38%, Cs 36%, Fe 26%"}, {"frequency_cm-1": 95, "symmetry": "B2u", "allowed_in": "infrared", "gruneisen_parameter": 1.8, "slope_cm-1_per_GPa": 8.0, "kinetic_energy_and_motion": "S 40%, Cs 36%, Fe 24%; shifts Fe₂S₆ groups"}, {"frequency_cm-1": 95, "symmetry": "B1u", "allowed_in": "infrared", "gruneisen_parameter": 1.9, "slope_cm-1_per_GPa": 8.6, "kinetic_energy_and_motion": "S 55%, Cs 33%"}, {"frequency_cm-1": 100, "symmetry": "B1u", "allowed_in": "infrared", "gruneisen_parameter": 1.5, "slope_cm-1_per_GPa": 7.4, "kinetic_energy_and_motion": "Cs 42%, S 33%, Fe 25%; shifts Fe₂S₆ groups"}, {"frequency_cm-1": 102, "symmetry": "Ag", "allowed_in": "Raman", "gruneisen_parameter": 1.8, "slope_cm-1_per_GPa": 8.9, "kinetic_energy_and_motion": "S 75%, Cs 24%; turns Fe₂S₆ groups"}, {"frequency_cm-1": 104, "symmetry": "B2u", "allowed_in": "infrared", "gruneisen_parameter": 1.1, "slope_cm-1_per_GPa": 5.8, "kinetic_energy_and_motion": "S 51%, Fe 37%; shifts Fe₂S₆ groups"}, {"frequency_cm-1": 104, "symmetry": "B3g", "allowed_in": "Raman", "gruneisen_parameter": 1.8, "slope_cm-1_per_GPa": 9.2, "kinetic_energy_and_motion": "S 91%; turns Fe₂S₆ groups"}, {"frequency_cm-1": 107, "symmetry": "B2g", "allowed_in": "Raman", "gruneisen_parameter": 1.2, "slope_cm-1_per_GPa": 6.3, "kinetic_energy_and_motion": "S 48%, Fe 35%, Cs 17%; turns Fe₂S₆ groups"}, {"frequency_cm-1": 108, "symmetry": "B1g", "allowed_in": "Raman", "gruneisen_parameter": 1.3, "slope_cm-1_per_GPa": 7.0, "kinetic_energy_and_motion": "S 48%, Fe 32%, Cs 20%; turns Fe₂S₆ groups"}, {"frequency_cm-1": 118, "symmetry": "B3u", "allowed_in": "infrared", "gruneisen_parameter": 1.3, "slope_cm-1_per_GPa": 7.3, "kinetic_energy_and_motion": "S 87%; bends Fe₂S₆ groups"}, {"frequency_cm-1": 121, "symmetry": "Au", "allowed_in": "neither Raman nor infrared", "gruneisen_parameter": 1.2, "slope_cm-1_per_GPa": 7.0, "kinetic_energy_and_motion": "S 92%; bends Fe₂S₆ groups"}, {"frequency_cm-1": 130, "symmetry": "B2u", "allowed_in": "infrared", "gruneisen_parameter": 1.3, "slope_cm-1_per_GPa": 8.0, "kinetic_energy_and_motion": "S 81%; bends Fe₂S₆ groups"}, {"frequency_cm-1": 132, "symmetry": "B1u", "allowed_in": "infrared", "gruneisen_parameter": 1.4, "slope_cm-1_per_GPa": 8.8, "kinetic_energy_and_motion": "S 68%, Fe 17%; bends Fe₂S₆ groups"}, {"frequency_cm-1": 145, "symmetry": "B2u", "allowed_in": "infrared", "gruneisen_parameter": 0.7, "slope_cm-1_per_GPa": 4.5, "kinetic_energy_and_motion": "S 82%, Fe 16%; bends Fe₂S₆ groups"}, {"frequency_cm-1": 147, "symmetry": "B1u", "allowed_in": "infrared", "gruneisen_parameter": 0.7, "slope_cm-1_per_GPa": 5.0, "kinetic_energy_and_motion": "S 85%; bends Fe₂S₆ groups"}, {"frequency_cm-1": 149, "symmetry": "B1g", "allowed_in": "Raman", "gruneisen_parameter": 0.7, "slope_cm-1_per_GPa": 5.2, "kinetic_energy_and_motion": "S 71%, Fe 24%; bends Fe₂S₆ groups"}, {"frequency_cm-1": 150, "symmetry": "B3g", "allowed_in": "Raman", "gruneisen_parameter": 1.1, "slope_cm-1_per_GPa": 7.8, "kinetic_energy_and_motion": "S 65%, Fe 32%; bends Fe₂S₆ groups"}, {"frequency_cm-1": 150, "symmetry": "B2g", "allowed_in": "Raman", "gruneisen_parameter": 0.7, "slope_cm-1_per_GPa": 5.0, "kinetic_energy_and_motion": "S 67%, Fe 28%; bends Fe₂S₆ groups"}, {"frequency_cm-1": 154, "symmetry": "Ag", "allowed_in": "Raman", "gruneisen_parameter": 1.0, "slope_cm-1_per_GPa": 7.4, "kinetic_energy_and_motion": "S 58%, Fe 40%; bends Fe₂S₆ groups"}, {"frequency_cm-1": 166, "symmetry": "B2g", "allowed_in": "Raman", "gruneisen_parameter": 0.3, "slope_cm-1_per_GPa": 2.5, "kinetic_energy_and_motion": "S 64%, Fe 35%; bends Fe₂S₆ groups"}, {"frequency_cm-1": 168, "symmetry": "Ag", "allowed_in": "Raman", "gruneisen_parameter": 0.9, "slope_cm-1_per_GPa": 7.3, "kinetic_energy_and_motion": "S 93%; bends Fe₂S₆ groups"}, {"frequency_cm-1": 168, "symmetry": "B1g", "allowed_in": "Raman", "gruneisen_parameter": 0.3, "slope_cm-1_per_GPa": 2.2, "kinetic_energy_and_motion": "S 63%, Fe 36%; bends Fe₂S₆ groups"}, {"frequency_cm-1": 173, "symmetry": "B3u", "allowed_in": "infrared", "gruneisen_parameter": 0.63, "slope_cm-1_per_GPa": 5.3, "kinetic_energy_and_motion": "S 92%; bends Fe₂S₆ groups"}, {"frequency_cm-1": 174, "symmetry": "B3g", "allowed_in": "Raman", "gruneisen_parameter": 0.81, "slope_cm-1_per_GPa": 6.8, "kinetic_energy_and_motion": "S 95%; bends Fe₂S₆ groups"}, {"frequency_cm-1": 174, "symmetry": "Au", "allowed_in": "neither Raman nor infrared", "gruneisen_parameter": 0.65, "slope_cm-1_per_GPa": 5.5, "kinetic_energy_and_motion": "S 92%; bends Fe₂S₆ groups"}, {"frequency_cm-1": 186, "symmetry": "Ag", "allowed_in": "Raman", "gruneisen_parameter": 0.51, "slope_cm-1_per_GPa": 4.5, "kinetic_energy_and_motion": "S 80%, Fe 19%; bends Fe₂S₆ groups"}, {"frequency_cm-1": 190, "symmetry": "B1u", "allowed_in": "infrared", "gruneisen_parameter": 0.7, "slope_cm-1_per_GPa": 6.4, "kinetic_energy_and_motion": "S 86%; bends Fe₂S₆ groups"}, {"frequency_cm-1": 190, "symmetry": "B3g", "allowed_in": "Raman", "gruneisen_parameter": 0.5, "slope_cm-1_per_GPa": 4.6, "kinetic_energy_and_motion": "S 74%, Fe 24%; bends Fe₂S₆ groups"}, {"frequency_cm-1": 195, "symmetry": "B2u", "allowed_in": "infrared", "gruneisen_parameter": 0.63, "slope_cm-1_per_GPa": 5.9, "kinetic_energy_and_motion": "S 88%; bends Fe₂S₆ groups"}, {"frequency_cm-1": 278, "symmetry": "B1g", "allowed_in": "Raman", "gruneisen_parameter": 0.74, "slope_cm-1_per_GPa": 9.9, "kinetic_energy_and_motion": "S 62%, Fe 38%; stretches Fe–S antisymmetrically"}, {"frequency_cm-1": 278, "symmetry": "B2g", "allowed_in": "Raman", "gruneisen_parameter": 0.74, "slope_cm-1_per_GPa": 10.0, "kinetic_energy_and_motion": "S 62%, Fe 38%; stretches Fe–S antisymmetrically"}, {"frequency_cm-1": 291, "symmetry": "B3u", "allowed_in": "infrared", "gruneisen_parameter": 0.38, "slope_cm-1_per_GPa": 5.3, "kinetic_energy_and_motion": "S 85%; stretches Fe–S"}, {"frequency_cm-1": 291, "symmetry": "Au", "allowed_in": "neither Raman nor infrared", "gruneisen_parameter": 0.39, "slope_cm-1_per_GPa": 5.5, "kinetic_energy_and_motion": "S 80%, Fe 20%; stretches Fe–S"}, {"frequency_cm-1": 323, "symmetry": "Au", "allowed_in": "neither Raman nor infrared", "gruneisen_parameter": 0.62, "slope_cm-1_per_GPa": 9.7, "kinetic_energy_and_motion": "S 71%, Fe 29%; stretches Fe–S symmetrically"}, {"frequency_cm-1": 328, "symmetry": "B3u", "allowed_in": "infrared", "gruneisen_parameter": 0.6, "slope_cm-1_per_GPa": 9.5, "kinetic_energy_and_motion": "S 67%, Fe 33%; stretches Fe–S"}, {"frequency_cm-1": 335, "symmetry": "B3g", "allowed_in": "Raman", "gruneisen_parameter": 0.55, "slope_cm-1_per_GPa": 8.9, "kinetic_energy_and_motion": "S 99%; stretches Fe–S symmetrically"}, {"frequency_cm-1": 335, "symmetry": "Ag", "allowed_in": "Raman", "gruneisen_parameter": 0.54, "slope_cm-1_per_GPa": 8.7, "kinetic_energy_and_motion": "S 100%; stretches Fe–S symmetrically"}, {"frequency_cm-1": 336, "symmetry": "B1u", "allowed_in": "infrared", "gruneisen_parameter": 0.58, "slope_cm-1_per_GPa": 9.5, "kinetic_energy_and_motion": "S 58%, Fe 42%; stretches Fe–S"}, {"frequency_cm-1": 337, "symmetry": "B2g", "allowed_in": "Raman", "gruneisen_parameter": 0.63, "slope_cm-1_per_GPa": 10.3, "kinetic_energy_and_motion": "S 58%, Fe 42%; stretches Fe–S antisymmetrically"}, {"frequency_cm-1": 338, "symmetry": "B1g", "allowed_in": "Raman", "gruneisen_parameter": 0.64, "slope_cm-1_per_GPa": 10.5, "kinetic_energy_and_motion": "S 58%, Fe 42%; stretches Fe–S antisymmetrically"}, {"frequency_cm-1": 339, "symmetry": "B2u", "allowed_in": "infrared", "gruneisen_parameter": 0.62, "slope_cm-1_per_GPa": 10.2, "kinetic_energy_and_motion": "S 58%, Fe 42%; stretches Fe–S"}, {"frequency_cm-1": 341, "symmetry": "B1u", "allowed_in": "infrared", "gruneisen_parameter": 0.65, "slope_cm-1_per_GPa": 10.6, "kinetic_energy_and_motion": "S 55%, Fe 45%; stretches Fe–S antisymmetrically"}, {"frequency_cm-1": 353, "symmetry": "B3g", "allowed_in": "Raman", "gruneisen_parameter": 0.57, "slope_cm-1_per_GPa": 9.8, "kinetic_energy_and_motion": "S 63%, Fe 37%; stretches Fe–S symmetrically"}, {"frequency_cm-1": 360, "symmetry": "Ag", "allowed_in": "Raman", "gruneisen_parameter": 0.57, "slope_cm-1_per_GPa": 9.9, "kinetic_energy_and_motion": "S 63%, Fe 37%; stretches Fe–S symmetrically"}, {"frequency_cm-1": 364, "symmetry": "B2u", "allowed_in": "infrared", "gruneisen_parameter": 0.58, "slope_cm-1_per_GPa": 10.1, "kinetic_energy_and_motion": "S 60%, Fe 40%; stretches Fe–S antisymmetrically"}], "bulk_modulus_GPa": 21, "percent_change_of_axes_for_1_percent_of_volume": {"a": 0.33, "b": 0.45, "c": 0.22}}, "structure": {"cell": {"a": 19.239, "b": 7.23, "c": 13.375}, "sites": [["Cs", "8f", 0, 0.1191, 0.1907], ["Cs", "16g", 0.1775, 0.1429, 0.8756], ["Fe", "8d", 0.4239, 0, 0], ["S", "8f", 0, 0.2177, 0.4422], ["S", "16g", 0.1422, 0.1249, 0.6216]], "relaxed_in": "r²SCAN+rVV10", "starting_structure": "a calculated one from the Materials Project"}, "ground_state": {"method": "r²SCAN+rVV10", "program": "dft", "energy_above_hull_meV_per_atom": 0, "magnetic_order": "antiferromagnetic"}, "notes_on_the_results": {"notes": ["The lowest frequency is too near zero to tell whether the crystal would distort, since for such a vibration a real one under 20 cm⁻¹ can't be told from an imaginary one.", "Its harmonic spectrum, by frozen waves, has a mode of 10i cm⁻¹ at Γ, so the crystal may distort at 0 K, and all of this is for the undistorted structure."]}, "run_times": {"this_property": ["r²SCAN+rVV10 relaxation in a fixed cell, 6 runs (56 atoms, 30 k-points, spin-polarised): from 69 s (1 step) to 3.1 min (5 steps) on 16 vCPUs (AMD EPYC), summing to 12 min.", "r²SCAN+rVV10 finite-difference Γ-point phonons with their ground state, 3 runs (56 atoms, 8 k-points, spin-polarised): 13 to 17 min each on 16 vCPUs (Intel Xeon), summing to 44 min.", "Together these used 15 vCPU-hours."]}}